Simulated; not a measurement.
{"formula": "CoP2O6", "space_group": "C2/c", "property": "effective masses", "method": {"name": "r²SCAN+U without spin–orbit coupling or phonons, as the bare bands' conductivity masses, averaged over each edge's carriers at 300 K", "program": "The DFT code and BoltzTraP2 26.3.1"}, "notes": ["A carrier's mass is the harmonic mean over directions.", "The distance to the next band is the least at one k-point, among the states within 0.1 eV of the edge.", "The masses are averaged over magnetic domains.", "A density-of-states mass is that of one band with both spins which would hold as many carriers.", "The moments are held in their order, which a real crystal may have lost at 300 K. Another order, even of nearly the same energy, can halve or double a heavy mass.", "Values are capped at 50 mₑ. A heavier mass is only rough, and the interpolation's noise can make it far too light.", "These masses can depend strongly on the U, and with the same U two codes differed by a quarter in one of our tests. Real carriers in such a crystal may hop as small polarons, which are left out.", "Coordinates of k are in the reciprocal axes of the conventional cell.", "The remaining notes are on the crystal's structure and ground state.", "In our tests on oxides, the gap in r²SCAN with a U missed measured ones by 0.5 eV on average, and was about as often too wide as too narrow.", "r²SCAN+U can choose the wrong magnetic order, or give one to a crystal that really has none."], "caution": "Some of these results are doubtful; see the notes after them.", "structure": {"cell": {"a": 11.808, "b": 8.31, "c": 9.961, "beta": 118.6}, "sites": [["Co", "4c", 0.25, 0.25, 0], ["Co", "4e", 0, 0.5527, 0.25], ["P", "8f", 0.009, 0.2372, 0.4764], ["P", "8f", 0.1964, 0.0077, 0.6957], ["O", "8f", 0.0348, 0.3795, 0.408], ["O", "8f", 0.0477, 0.2574, 0.917], ["O", "8f", 0.0793, 0.113, 0.1558], ["O", "8f", 0.1406, 0.1387, 0.5622], ["O", "8f", 0.201, 0.4197, 0.8239], ["O", "8f", 0.2329, 0.0791, 0.846]], "relaxed_in": "r²SCAN+U (U = 2.3 eV on Co)", "starting_structure": "a measured one from the Crystallography Open Database"}, "values": {"electron_mass_mₑ": "over 50", "electron_masses_by_direction_mₑ": {"at 2° from a": "over 50", "along b": "over 50", "at 2° from the normal to the ab plane": "over 50"}, "electron_density_of_states_mass_mₑ": 13, "effective_density_of_conduction_states_at_300_K_per_cm3": 1.1e+21, "conduction_bottom_at": "zone-boundary point k = (0.5, 0.5, −0.5)", "distance_to_the_next_conduction_band_of_its_spin_eV": 0.07, "distance_to_the_conduction_bottom_of_the_other_spin_eV": 0.11, "hole_mass_mₑ": "over 50", "hole_masses_by_direction_mₑ": {"at 11° from c": 39, "along b": 49, "at 11° from the normal to the bc plane": "over 50"}, "hole_density_of_states_mass_mₑ": 12, "effective_density_of_valence_states_at_300_K_per_cm3": 1.1e+21, "valence_top_at": "zone-boundary point k = (0.5, 0.5, −0.5)", "distance_to_the_next_valence_band_of_its_spin_eV": 0.06, "distance_to_the_valence_top_of_the_other_spin_eV": 0.03}, "ground_state": {"method": "r²SCAN+U", "program": "dft", "energy_above_hull_meV_per_atom": 0, "magnetic_order": "ferrimagnetic", "kind_of_order_is_decided_in_this_method": false}, "notes_on_the_results": {"notes": ["Electrons, whose edge lies at the zone-boundary point k = (0.5, 0.5, −0.5): 61 mₑ at 2° from a, 68 along b and 350 at 2° from the normal to the ab plane, with a harmonic mean of 89. Their density-of-states mass, that of one band with both spins which would hold as many carriers as all their valleys do, is 12.7 mₑ. At the edge's own wavevector, the next band of its spin lies 0.11 eV higher. Among the states within 0.1 eV of the edge, that vertical distance falls to about 0.07 eV. The other spin's edge lies about 0.11 eV higher.", "Holes, whose edge lies at the zone-boundary point k = (0.5, 0.5, −0.5): 38.9 mₑ at 11° from c, 48.7 along b and 74 at 11° from the normal to the bc plane, with a harmonic mean of 50. Their density-of-states mass, that of one band with both spins which would hold as many carriers as all their valleys do, is 12.4 mₑ. At the edge's own wavevector, the next band of its spin lies 0.12 eV lower. Among the states within 0.1 eV of the edge, that vertical distance falls to about 0.06 eV. The other spin's edge lies about 0.03 eV lower.", "HSE06 puts the conduction bottom at zone-boundary point k = (1, 0, 0), so the electrons' masses may differ from these.", "HSE06 puts the valence top at zone-boundary point k = (1, 0, 0), so the holes' masses may differ from these.", "The remaining notes are on the crystal's structure and ground state.", "The magnetic order is undecided, since the lowest states are too close to rank with confidence."], "on_the_method": {"known_error": "We have no test on magnets or on bands as narrow as its electrons' and holes', whose masses depend strongly on the functional and the U, and whose real carriers often hop as small polarons."}}, "run_times": {"this_property": ["r²SCAN+U single point with band energies, 4 runs (36 atoms, 120 k-points, spin-polarised): from 53 s (bands at 47 k-points) to 3.0 min (bands at 320 k-points) on 16 vCPUs (AMD EPYC), summing to 7.7 min.", "BoltzTraP2, band interpolation and Boltzmann transport (36 atoms, 12 bands, 80 irreducible k-points): 4 s on 4 vCPUs (AMD EPYC).", "Together these used 2.1 vCPU-hours."]}}